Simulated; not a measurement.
{"material": "amorphous SiO₂/largely crystalline HfO₂ with an oxide layer of 50% Li and 50% Ta", "family": "dipole layers between amorphous silica and largely crystalline hafnia", "design": {"dopant": "Li", "codopant": "Ta", "share": 50}, "added_cations_1e14_per_cm2": {"Li": 3.63, "Ta": 3.63}, "method": "Learned potentials made this structure. NEP89 quenched the two films, and PET-MAD relaxed them, and then, with every mass set to 25 u, melted the middle of the stack at 5000 K, held it at 3200 K for 4.5 ps, cooled it to 1400 K in 9 ps and then to 100 K, and relaxed it. r²SCAN at 500 eV (PAW, Γ point, dipole correction) then relaxed it for up to 12 steps, towards 0.12 eV/Å. Atoms tagged 0 stayed where the potentials put them, and those tagged 2 moved as one body. The undoped stacks' and crystalline oxides' values were calculated beforehand in the DFT code, with the same PAW files. A threshold shift is the vacuum step of a blank, which is the same stack with a layer of HfO₂, less this stack's.", "check_against_measurements": "This method missed its check: for six elements, differences between mean shifts were 0.32 V off, where 0.25 was allowed and predicting no change gives 0.44. That supports a large change's direction, and not its size. The other quantities are unchecked. No measured shift was compared for Li.", "limits": "There is no silicon channel, gate metal or fixed charge, and the layer was put at the interface by hand. The potentials have no explicit long-range electrostatics. PET-MAD's energies favour large dipoles more than r²SCAN's do, so it probably exaggerates differences between layers. The slab's free faces can set its gap. The melt's height is fixed by an assumed volume for each oxide, which the added thickness mostly repeats.", "note": "This is one small glass. Its step scatters from glass to glass by 0.6 to 1.2 V, depending on the layer, so only the mean of many is a prediction. A state's shares are as the DFT code divides it among the atoms, and another division would give other shares.", "zero_of_the_shifts": "The blank only adds HfO₂ to HfO₂, which should shift nothing, yet its vacuum step lies 0.26 ± 0.05 V from that of the stack with no layer, for an unknown cause. So the zero of these shifts is unsure by about that much, and those from the blank were mostly more negative than the measured ones.", "threshold_shift_of_all_cells_V": {"mean": -0.584, "standard_error": 0.069, "cells": 128, "mean_from_the_stack_with_no_layer": -0.319}, "r2SCAN": {"vacuum_step_hafnia_less_silica_eV": -0.526, "slab_gap_eV": 3.592, "highest_filled_state_shares": {"O": 0.95, "Si": 0.0, "Hf": 0.04, "Li": 0.0, "Ta": 0.0}, "lowest_empty_state_shares": {"O": 0.37, "Si": 0.01, "Hf": 0.06, "Li": 0.0, "Ta": 0.56}, "threshold_shift_V": -1.379, "largest_force_left_eV_per_angstrom": 0.098, "dopants": {"Li": {"effective_coordination_number": 3.17, "oxygen_bond_angstrom": 1.928, "share_of_its_oxygens_on_Si": 0.57, "share_of_its_oxygens_on_Hf": 0.5}, "Ta": {"effective_coordination_number": 4.72, "oxygen_bond_angstrom": 1.911, "share_of_its_oxygens_on_Si": 0.19, "share_of_its_oxygens_on_Hf": 0.56}}, "Si_O_Si_bridges": 43, "oxygens_on_one_Si": 10, "O_O_bonds": 0}, "structure_from_the_learned_potentials": {"cell_angstrom": [10.5, 10.5, 29.0], "elements": "O O O O O Si O Si O O O O Si O Si O Si O Si O O O O Si O Si Si Si O Si O O O Si O Si Si O Si Si O O Si O O Si O Si O O O O O O O Si Si O O O O Si O O O O O O Si O O Si O Hf O O O O Hf Hf O O Hf O O Hf O O Hf O Hf O O O O O Hf O Hf O O O O O O O Hf O O O Hf Hf Hf O O Hf O Hf Hf O O O Hf Hf Hf O O O O O O Hf Hf Hf O O Hf O O O O O O Hf Li Li O O Li Ta O O O Li O O O Ta O O Ta O Ta O", "tags": "00010111010101100110000000010110111000000010110111001100010111111011110112222121121122112121222212112222122121122112121222111122211211121111121211111111111111111111", "positions_angstrom": [[1.98, 3.914, 8.098], [7.871, 2.614, 8.216], [5.545, 5.747, 6.72], [4.7, 7.939, 10.337], [4.013, 0.08, 6.14], [9.806, 0.509, 11.212], [5.928, 5.074, 10.536], [0.72, 4.851, 11.901], [9.98, 6.447, 5.338], [8.732, 2.947, 14.311], [4.756, 4.007, 8.488], [4.69, 9.587, 12.511], [0.583, 4.335, 8.828], [6.935, 9.206, 10.402], [3.26, 10.435, 12.389], [0.914, 9.46, 9.078], [7.845, 2.907, 6.601], [1.702, 3.633, 12.348], [1.896, 0.124, 9.681], [8.814, 4.104, 6.08], [8.344, 1.584, 5.766], [6.611, 7.559, 8.397], [1.002, 4.284, 5.684], [5.262, 9.753, 6.756], [1.362, 9.98, 6.564], [8.335, 0.04, 6.288], [10.143, 5.045, 6.179], [9.174, 1.368, 14.219], [5.351, 8.254, 6.133], [7.466, 5.319, 10.999], [9.724, 0.936, 12.772], [2.798, 0.661, 8.392], [9.824, 4.285, 12.475], [8.124, 8.393, 11.317], [3.397, 1.552, 12.754], [9.176, 7.733, 5.977], [5.084, 4.227, 6.918], [10.095, 8.07, 7.274], [2.203, 3.553, 6.51], [0.196, 9.522, 7.629], [6.27, 3.27, 6.35], [4.989, 9.603, 8.343], [3.242, 3.159, 12.396], [9.394, 0.018, 7.543], [8.68, 1.453, 10.459], [5.206, 3.636, 10.009], [2.123, 1.965, 6.205], [4.62, 8.032, 11.967], [9.373, 9.439, 11.04], [6.071, 2.368, 10.263], [6.756, 10.362, 6.627], [8.835, 9.25, 5.359], [3.294, 7.251, 12.391], [8.084, 6.823, 10.757], [10.26, 2.956, 9.0], [2.582, 0.539, 6.792], [6.294, 7.138, 6.85], [3.012, 10.29, 10.777], [7.734, 7.048, 6.169], [5.75, 7.052, 12.567], [8.374, 4.224, 10.239], [8.69, 4.423, 13.598], [7.412, 4.95, 12.633], [0.827, 6.298, 12.592], [0.757, 0.906, 10.593], [10.331, 5.324, 7.781], [3.857, 3.617, 10.961], [0.784, 5.011, 10.283], [8.735, 2.812, 9.538], [3.942, 4.166, 13.471], [3.7, 4.014, 6.102], [5.793, 8.582, 9.359], [2.36, 3.186, 15.699], [1.852, 7.359, 22.134], [5.349, 0.676, 23.662], [0.101, 0.99, 21.835], [5.348, 3.483, 23.6], [8.993, 7.641, 19.841], [8.852, 2.109, 22.129], [3.534, 3.476, 19.582], [1.777, 2.507, 20.05], [1.849, 0.677, 23.657], [5.359, 6.384, 18.306], [2.575, 6.3, 15.053], [5.353, 8.736, 23.608], [5.353, 7.36, 22.138], [10.24, 2.735, 17.896], [1.996, 10.127, 19.611], [3.602, 10.025, 23.233], [3.719, 7.756, 18.043], [0.103, 10.027, 23.231], [1.778, 7.537, 19.904], [3.601, 0.991, 21.842], [8.852, 5.924, 23.659], [5.347, 5.923, 23.661], [7.106, 8.768, 21.656], [0.192, 3.818, 19.488], [0.101, 6.243, 21.839], [8.845, 1.303, 18.411], [5.398, 7.574, 20.023], [1.85, 5.923, 23.655], [3.601, 6.244, 21.839], [1.848, 3.484, 23.594], [7.101, 6.244, 21.846], [0.957, 8.359, 17.581], [3.595, 3.513, 21.644], [0.099, 4.772, 23.224], [3.72, 2.113, 18.052], [0.101, 8.764, 21.653], [7.071, 7.629, 18.049], [8.699, 6.254, 18.402], [3.597, 4.773, 23.225], [5.35, 2.109, 22.132], [7.031, 5.14, 17.973], [6.622, 8.416, 15.334], [7.103, 10.026, 23.237], [3.717, 5.339, 17.291], [1.85, 2.108, 22.126], [7.116, 9.045, 19.49], [1.855, 8.734, 23.603], [8.85, 3.485, 23.598], [0.096, 3.514, 21.641], [1.967, 6.539, 18.083], [1.804, 7.577, 13.694], [0.28, 9.177, 19.477], [8.81, 10.194, 19.75], [7.099, 3.518, 21.646], [7.102, 0.994, 21.848], [8.853, 8.736, 23.611], [5.476, 5.892, 15.12], [5.338, 2.432, 20.082], [7.1, 4.774, 23.23], [6.976, 3.698, 19.509], [3.659, 9.056, 19.594], [4.912, 3.207, 15.785], [8.856, 0.677, 23.659], [7.038, 6.885, 14.093], [5.121, 4.879, 19.59], [10.253, 0.969, 15.368], [5.036, 0.467, 15.888], [7.792, 0.563, 14.581], [3.61, 8.767, 21.652], [10.3, 10.448, 17.8], [8.853, 7.363, 22.139], [5.528, 1.297, 18.625], [4.64, 5.467, 12.142], [8.872, 2.394, 20.066], [8.009, 8.246, 12.906], [6.786, 0.778, 10.414], [3.938, 4.894, 15.346], [8.833, 4.848, 19.76], [0.476, 8.583, 14.959], [7.495, 10.256, 17.478], [0.547, 2.744, 16.206], [8.57, 5.625, 14.668], [0.054, 5.73, 17.875], [2.38, 0.28, 16.158], [6.696, 10.182, 15.815], [2.017, 4.883, 19.291], [5.365, 10.066, 19.292], [3.622, 1.913, 16.242], [2.195, 9.614, 13.251], [0.769, 9.89, 16.235], [7.132, 2.295, 18.112]]}, "structure_after_r2SCAN": {"cell_angstrom": [10.5, 10.5, 29.0], "elements": "O O O O O Si O Si O O O O Si O Si O Si O Si O O O O Si O Si Si Si O Si O O O Si O Si Si O Si Si O O Si O O Si O Si O O O O O O O Si Si O O O O Si O O O O O O Si O O Si O Hf O O O O Hf Hf O O Hf O O Hf O O Hf O Hf O O O O O Hf O Hf O O O O O O O Hf O O O Hf Hf Hf O O Hf O Hf Hf O O O Hf Hf Hf O O O O O O Hf Hf Hf O O Hf O O O O O O Hf Li Li O O Li Ta O O O Li O O O Ta O O Ta O Ta O", "tags": "00010111010101100110000000010110111000000010110111001100010111111011110112222121121122112121222212112222122121122112121222111122211211121111121211111111111111111111", "positions_angstrom": [[1.98, 3.914, 8.098], [7.871, 2.614, 8.216], [5.545, 5.747, 6.72], [4.681, 8.008, 10.343], [4.013, 0.08, 6.14], [9.831, 0.57, 11.103], [5.924, 5.145, 10.514], [0.793, 4.895, 11.865], [9.98, 6.447, 5.338], [8.804, 3.038, 14.172], [4.756, 4.007, 8.488], [4.761, 9.73, 12.465], [0.583, 4.335, 8.828], [6.944, 9.24, 10.374], [3.298, 10.525, 12.436], [0.914, 9.46, 9.078], [7.845, 2.907, 6.601], [1.697, 3.619, 12.315], [1.896, 0.133, 9.669], [8.814, 4.104, 6.08], [8.344, 1.584, 5.766], [6.611, 7.559, 8.397], [1.002, 4.284, 5.684], [5.262, 9.753, 6.756], [1.362, 9.98, 6.564], [8.335, 0.04, 6.288], [10.143, 5.045, 6.179], [9.287, 1.48, 14.054], [5.351, 8.254, 6.133], [7.477, 5.39, 10.947], [9.884, 1.027, 12.641], [2.798, 0.661, 8.392], [9.841, 4.433, 12.359], [8.178, 8.45, 11.238], [3.455, 1.647, 12.784], [9.176, 7.733, 5.977], [5.084, 4.227, 6.918], [10.095, 8.07, 7.274], [2.203, 3.553, 6.51], [0.196, 9.522, 7.629], [6.27, 3.27, 6.35], [4.989, 9.603, 8.343], [3.265, 3.241, 12.358], [9.394, 0.018, 7.543], [8.653, 1.507, 10.448], [5.222, 3.688, 10.008], [2.123, 1.965, 6.205], [4.699, 8.161, 11.975], [9.401, 9.508, 10.911], [6.133, 2.458, 10.299], [6.756, 10.362, 6.627], [8.835, 9.25, 5.359], [3.423, 7.375, 12.523], [8.121, 6.879, 10.686], [10.26, 2.956, 9.0], [2.582, 0.539, 6.792], [6.294, 7.138, 6.85], [2.936, 10.326, 10.848], [7.734, 7.048, 6.169], [5.888, 7.202, 12.469], [8.374, 4.301, 10.166], [8.743, 4.525, 13.514], [7.441, 5.03, 12.58], [1.028, 6.284, 12.632], [0.748, 0.994, 10.452], [10.331, 5.324, 7.781], [3.845, 3.62, 10.897], [0.845, 5.058, 10.25], [8.722, 2.858, 9.529], [3.939, 4.358, 13.339], [3.7, 4.014, 6.102], [5.797, 8.595, 9.354], [2.622, 3.395, 15.583], [2.253, 7.662, 21.807], [5.751, 0.979, 23.335], [0.503, 1.293, 21.508], [5.75, 3.786, 23.273], [9.398, 7.919, 19.521], [9.254, 2.412, 21.802], [3.933, 3.822, 19.241], [2.19, 2.82, 19.717], [2.251, 0.98, 23.33], [5.771, 6.619, 18.047], [2.647, 6.471, 15.3], [5.754, 9.04, 23.281], [5.754, 7.663, 21.811], [10.627, 2.968, 17.601], [2.406, 10.393, 19.257], [4.004, 10.328, 22.906], [4.122, 7.916, 17.706], [0.505, 10.33, 22.904], [2.182, 7.836, 19.573], [4.002, 1.294, 21.515], [9.253, 6.227, 23.332], [5.748, 6.226, 23.334], [7.507, 9.071, 21.33], [0.586, 4.094, 19.175], [0.503, 6.546, 21.512], [9.226, 1.557, 18.108], [5.786, 7.853, 19.707], [2.251, 6.226, 23.328], [4.002, 6.546, 21.512], [2.249, 3.787, 23.267], [7.502, 6.547, 21.519], [1.364, 8.587, 17.257], [3.996, 3.816, 21.317], [0.5, 5.076, 22.897], [4.064, 2.294, 17.819], [0.502, 9.067, 21.326], [7.464, 7.86, 17.771], [9.094, 6.496, 18.11], [3.999, 5.076, 22.898], [5.752, 2.412, 21.806], [7.428, 5.37, 17.658], [6.738, 8.526, 15.212], [7.504, 10.329, 22.91], [4.104, 5.321, 17.215], [2.252, 2.411, 21.799], [7.522, 9.313, 19.187], [2.256, 9.038, 23.276], [9.251, 3.788, 23.271], [0.498, 3.817, 21.314], [2.347, 6.738, 17.711], [1.886, 7.601, 13.787], [0.699, 9.425, 19.19], [9.188, 10.48, 19.47], [7.501, 3.82, 21.32], [7.503, 1.297, 21.521], [9.254, 9.039, 23.284], [5.585, 6.05, 14.968], [5.727, 2.721, 19.745], [7.501, 5.077, 22.903], [7.381, 3.942, 19.192], [4.035, 9.273, 19.254], [5.146, 3.337, 15.485], [9.258, 0.98, 23.332], [7.168, 7.0, 14.01], [5.583, 5.176, 19.379], [10.395, 1.141, 15.181], [5.285, 0.622, 15.758], [7.919, 0.629, 14.303], [4.011, 9.07, 21.325], [10.65, 10.632, 17.512], [9.254, 7.666, 21.812], [5.888, 1.554, 18.341], [4.673, 5.633, 12.086], [9.251, 2.679, 19.738], [8.164, 8.328, 12.827], [6.765, 0.838, 10.511], [4.112, 4.961, 15.268], [9.218, 5.128, 19.477], [0.445, 8.654, 14.804], [7.883, 10.452, 17.191], [0.811, 2.924, 15.906], [8.688, 5.728, 14.578], [0.431, 5.93, 17.58], [2.596, 0.507, 15.888], [6.92, 10.298, 15.639], [2.369, 5.209, 19.063], [5.742, 10.298, 18.938], [3.86, 2.024, 16.051], [2.313, 9.7, 13.396], [0.997, 10.048, 15.935], [7.516, 2.519, 17.786]]}, "run_times": ["melt and quench of 2 cells with the learned potential PET-MAD, 64 runs (164 atoms): 1,994 to 6,087 s each on 4 vCPUs (AMD EPYC, Intel Xeon).", "r²SCAN relaxation, 128 runs (164 atoms): 133 to 857 s each on 16 vCPUs (AMD EPYC, Intel Xeon).", "HSE06 single point, 4 runs (164 atoms): 592 to 781 s each on 16 vCPUs (AMD EPYC, Intel Xeon)."]}